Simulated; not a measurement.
{"formula": "Mn3SnO8", "space_group": "P6_3mc", "property": "piezoelectric response", "method": {"name": "r²SCAN+U (U = 1.7 eV on Mn), from the Berry phases and stresses of strained cells, the Born charges and the vibrations at Γ, at 0 K, with those charges from Berry phases, and with the electronic permittivity in HSE06, in its magnetic order", "program": "dft", "known_error": "In our tests of r²SCAN on three crystals like wurtzite, d₃₃ was 2 to 20% from the measured one, and a soft crystal's coefficients, or those whose electrons' and atoms' parts largely cancel, can be much further off; none of those tests was on a magnet."}, "notes": ["Perturbation theory here doesn't take r²SCAN with spin, so the electronic permittivity, on which k² and g rest in part, is HSE06's. In our tests HSE06's electronic permittivity was 5% below the measured one in MnO, and 7 to 25% below PBEsol+U's in four oxides.", "The coefficients are the independent ones of one domain, in Voigt's notation, with x along a and y in the plane of a and b. e is for a held strain, and d for a free crystal. Both change sign in the inverted crystal.", "The values leave out spin–orbit coupling.", "The remaining notes are on the crystal's structure and ground state.", "In our tests on oxides, the gap in r²SCAN with a U missed measured ones by 0.5 eV on average, and was about as often too wide as too narrow.", "r²SCAN+U can choose the wrong magnetic order, or give one to a crystal that really has none."], "values": {"largest_longitudinal_e_C_per_m2": 0.26, "largest_longitudinal_d_pC_per_N": 2.1, "largest_shear_d_pC_per_N": 3.6, "size_of_hydrostatic_d_pC_per_N": 0.5, "largest_longitudinal_g_mV_m_per_N": 27.2, "largest_thickness_coupling_k2_percent": 0.2, "largest_shear_thickness_coupling_k2_percent": 0.9, "largest_clamped_film_e31f_C_per_m2": 0.4, "largest_harvesting_figure_GPa": 2.1, "e_C_per_m2": {"e15": 0.22, "e31": 0.32, "e33": -0.19}, "d_pC_per_N": {"d15": 3.6, "d31": 1.3, "d33": -2.1}, "elastic_constants_GPa": {"C11": 288, "C12": 93.0, "C13": 88.7, "C33": 203, "C44": 61.0}}, "structure": {"cell": {"a": 5.716, "c": 9.307}, "sites": [["Mn", "6c", 0.1676, 0.8324, 0], ["Sn", "2b", "1/3", "2/3", 0.2787], ["O", "2a", 0, 0, 0.1002], ["O", "2b", "1/3", "2/3", 0.8954], ["O", "6c", 0.1589, 0.8411, 0.3914], ["O", "6c", 0.483, 0.517, 0.1156]], "relaxed_in": "r²SCAN+U (U = 1.7 eV on Mn)", "starting_structure": "a calculated one from the Alexandria database"}, "ground_state": {"method": "r²SCAN+U", "program": "dft", "energy_above_hull_meV_per_atom": 65, "magnetic_order": "ferromagnetic"}, "notes_on_the_results": {"notes": ["The longitudinal e is largest in size along any direction 59° from c, at +0.26 C/m². Of that, −0.03 comes from the electrons with the atoms held, and +0.29 from the atoms' shifts, to which the vibration at 374 cm⁻¹ (75% Mn and 21% O, by kinetic energy) gives +0.25.", "A plate's most nearly longitudinal thickness vibration has a coupling k² of up to 0.2%, with the plate's normal along any direction 53° from c. Along it, the static permittivity with the cell held is 12.8, and the stiffness against stretching is 241 GPa. A shear thickness vibration's k² is up to 0.9%, with the normal along any direction 26° from c. Its motion is along (x, y, z) = (0.87, 0.00, −0.50) if the normal lies between x and z, with an e of 0.24 C/m² in size and a stiffness at zero field of 71.4 GPa. The static permittivity along that normal is 9.9.", "In a film that its substrate holds in the plane, the transverse coefficient e₃₁,f, which is the charge on its faces for a stretch in the plane, is up to 0.40 C/m² in size, with the film's normal along c. With that normal, e₃₁,f is +0.40 C/m² for any stretch in the plane. Of the +0.40, −0.14 comes from the electrons with the atoms held, and +0.54 from the atoms' shifts, to which the vibration at 251 cm⁻¹ (65% Sn, 23% O and 13% Mn, by kinetic energy) gives +0.68. The harvesting figure e₃₁,f²/ε is up to 2.1 GPa, with the normal along c, where the film's relative permittivity is 8.6.", "In size, the largest longitudinal d is 2.1 pC/N, along c. The largest voltage coefficient g of a plate with electrodes on its faces, which is d over the free crystal's permittivity, both along its normal, is 27.2 mV m/N, along c. The largest shear coefficient of any cut is 3.6 pC/N in size, with the field along any direction normal to c, and the shear in a plane that contains the field. The hydrostatic coefficient, which is the polarisation that an equal pressure on all sides gives, is 0.5 pC/N in size. For a field along the polar axis, in whichever sense gives the larger result, the least of the three principal strain coefficients is −1.3 pC/N.", "For comparison, the crystal was relaxed again and calculated wholly in PBEsol, with a U of 3.9 eV on Mn. Its volume there is 0.7% larger. Its gap on the k-mesh is then 1.58 eV. That gives a largest longitudinal e of 0.25 C/m² and d of 2.7 pC/N. That relaxation, and any run in PBEsol with phonons or Berry phases, count in this record's times, but not in its values."]}, "run_times": {"this_property": ["r²SCAN+U finite-difference Γ-point phonons with their ground state (24 atoms, 75 k-points, spin-polarised): 11 min on 16 vCPUs (Intel Xeon).", "r²SCAN+U single point with Berry-phase polarisation, 4 runs (24 atoms, spin-polarised): from 37 s to 39 s (both of those: 75 k-points) on 4 vCPUs (AMD EPYC), summing to 2.5 min.", "r²SCAN+U single point with Berry-phase polarisation, 20 runs (24 atoms, spin-polarised): from 21 s (75 k-points) to 45 s (100 k-points) on 16 vCPUs (AMD EPYC), summing to 9.4 min.", "HSE06 single point (24 atoms, 18 k-points, spin-polarised): 34 s on 16 vCPUs (AMD EPYC).", "HSE06 DFPT permittivity and Born charges with their ground state (24 atoms, 18 k-points, further k-points of its own for the field's response, spin-polarised): 4.1 min on 32 vCPUs (AMD EPYC).", "PBEsol+U single point, 2 runs (24 atoms, spin-polarised): 21 s (48 k-points) and 53 s (196 k-points) on 4 vCPUs (AMD EPYC).", "PBEsol+U relaxation (24 atoms, 48 k-points, spin-polarised, 6 steps): 14 s on 16 vCPUs (AMD EPYC).", "PBEsol+U single point with band energies, 2 runs (24 atoms, 196 k-points, spin-polarised): 25 s (bands at 28 k-points) and 36 s (bands at 49 k-points) on 16 vCPUs (AMD EPYC).", "PBEsol+U DFPT Γ-point phonons, permittivity and Born charges with their ground state (24 atoms, 75 k-points, further k-points of its own for the field's response, spin-polarised): 5.3 min on 16 vCPUs (Intel Xeon).", "PBEsol+U single point with Berry-phase polarisation, 3 runs (24 atoms, 144 k-points, spin-polarised): 38 to 40 s each on 4 vCPUs (AMD EPYC), summing to 1.9 min.", "PBEsol+U single point with Berry-phase polarisation, 2 runs (24 atoms, 144 k-points, spin-polarised): 26 to 28 s each on 16 vCPUs (AMD EPYC).", "Together these used 10 vCPU-hours."]}}